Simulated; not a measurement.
{"formula": "C12H9Br3N2Zn", "space_group": "P-1", "property": "electric field gradients and quadrupole couplings", "method": {"name": "r²SCAN+rVV10", "program": "dft", "known_error": "In our tests on 74 crystals, 83 quadrupole couplings of various elements lay typically 10% from the measured ones, and within 25% four times in five, though small ones can be far off."}, "notes": ["The gradients are for atoms at rest. Vzz is the tensor's principal value of largest size. A coupling is the size of eQVzz/h, for the isotope's tabulated quadrupole moment Q (Stone, IAEA, INDC(NDS)-0833, 2021). A site's number counts its element's sites in the structure's order.", "Our tests had no ²H, and no ¹⁴N in a molecule. Where water or a CH₃, NH₃ or NH₄ group turns, a measured coupling is an average, and can be far smaller.", "The remaining notes are on the crystal's structure and ground state.", "In a crystal of molecules, the gap in r²SCAN+rVV10 was typically 35 to 45% narrower than by G₀W₀ in our tests."], "caution": "Some of these results are doubtful; see the notes after them.", "structure": {"cell": {"a": 7.6, "b": 8.677, "c": 10.874, "alpha": 88.53, "beta": 72.29, "gamma": 87.12}, "sites": [["N", "2i", 0.0494, 0.0209, 0.2396], ["N", "2i", 0.2503, 0.9415, -0.0003], ["H", "2i", 0.0285, 0.4383, 0.3582], ["H", "2i", 0.1361, 0.0329, 0.5859], ["H", "2i", 0.1606, 0.7644, 0.4999], ["H", "2i", 0.2306, 0.3658, 0.1398], ["H", "2i", 0.2626, 0.6554, 0.926], ["H", "2i", 0.3565, 0.1622, 0.9751], ["H", "2i", 0.3998, -0.007, 0.4223], ["H", "2i", 0.4385, 0.1106, 0.7889], ["H", "2i", 0.4237, 0.5522, 0.71], ["Zn", "2i", 0.105, 0.8091, 0.155], ["C", "2i", 0.034, 0.3207, 0.3256], ["C", "2i", 0.0582, 0.9406, 0.6429], ["C", "2i", 0.0707, 0.7914, 0.5961], ["C", "2i", 0.1479, 0.2808, 0.2035], ["C", "2i", 0.152, 0.1296, 0.1633], ["C", "2i", 0.2644, 0.0799, 0.0357], ["C", "2i", 0.3388, 0.7322, 0.8501], ["C", "2i", 0.3446, 0.8889, 0.8749], ["C", "2i", 0.4376, 0.9877, 0.775], ["C", "2i", 0.4289, 0.6735, 0.7286], ["C", "2i", 0.4708, 0.0708, 0.3459], ["C", "2i", 0.4742, 0.2276, 0.3679], ["Br", "2i", 0.1274, 0.3452, 0.8637], ["Br", "2i", 0.319, 0.6671, 0.2358], ["Br", "2i", 0.3471, 0.3045, 0.5347]], "relaxed_in": "r²SCAN+rVV10", "starting_structure": "a measured one from the Crystallography Open Database"}, "values": {"sites": {"N1": {"Vzz_1e21_V_per_m2": -6.09, "asymmetry": 0.03, "isotope": "14N", "quadrupole_coupling_size_MHz": 3.01, "highest_NQR_line_MHz": 2.28}, "N2": {"Vzz_1e21_V_per_m2": -6.42, "asymmetry": 0.06, "isotope": "14N", "quadrupole_coupling_size_MHz": 3.17, "highest_NQR_line_MHz": 2.42}, "H1": {"Vzz_1e21_V_per_m2": 2.81, "asymmetry": 0.03, "isotope": "2H", "quadrupole_coupling_size_MHz": 0.194, "highest_NQR_line_MHz": 0.147}, "H2": {"Vzz_1e21_V_per_m2": 2.76, "asymmetry": 0.08, "isotope": "2H", "quadrupole_coupling_size_MHz": 0.191, "highest_NQR_line_MHz": 0.147}, "H3": {"Vzz_1e21_V_per_m2": 2.73, "asymmetry": 0.06, "isotope": "2H", "quadrupole_coupling_size_MHz": 0.189, "highest_NQR_line_MHz": 0.145}, "H4": {"Vzz_1e21_V_per_m2": 2.81, "asymmetry": 0.06, "isotope": "2H", "quadrupole_coupling_size_MHz": 0.194, "highest_NQR_line_MHz": 0.149}, "H5": {"Vzz_1e21_V_per_m2": 2.79, "asymmetry": 0.08, "isotope": "2H", "quadrupole_coupling_size_MHz": 0.193, "highest_NQR_line_MHz": 0.149}, "H6": {"Vzz_1e21_V_per_m2": 2.66, "asymmetry": 0.08, "isotope": "2H", "quadrupole_coupling_size_MHz": 0.184, "highest_NQR_line_MHz": 0.142}, "H7": {"Vzz_1e21_V_per_m2": 2.91, "asymmetry": 0.06, "isotope": "2H", "quadrupole_coupling_size_MHz": 0.201, "highest_NQR_line_MHz": 0.154}, "H8": {"Vzz_1e21_V_per_m2": 2.78, "asymmetry": 0.09, "isotope": "2H", "quadrupole_coupling_size_MHz": 0.192, "highest_NQR_line_MHz": 0.148}, "H9": {"Vzz_1e21_V_per_m2": 2.85, "asymmetry": 0.06, "isotope": "2H", "quadrupole_coupling_size_MHz": 0.197, "highest_NQR_line_MHz": 0.151}, "Zn": {"Vzz_1e21_V_per_m2": 3.99, "asymmetry": 0.96, "isotope": "67Zn", "quadrupole_coupling_size_MHz": 11.8, "highest_NQR_line_MHz": 3.14}, "C1": {"Vzz_1e21_V_per_m2": 4.21, "asymmetry": 0.06}, "C2": {"Vzz_1e21_V_per_m2": 3.12, "asymmetry": 0.83}, "C3": {"Vzz_1e21_V_per_m2": 3.36, "asymmetry": 0.12}, "C4": {"Vzz_1e21_V_per_m2": 3.52, "asymmetry": 0.16}, "C5": {"Vzz_1e21_V_per_m2": -2.31, "asymmetry": 0.91}, "C6": {"Vzz_1e21_V_per_m2": 3.8, "asymmetry": 0.37}, "C7": {"Vzz_1e21_V_per_m2": 3.04, "asymmetry": 0.13}, "C8": {"Vzz_1e21_V_per_m2": -2.7, "asymmetry": 0.12}, "C9": {"Vzz_1e21_V_per_m2": 3.1, "asymmetry": 0.24}, "C10": {"Vzz_1e21_V_per_m2": 2.9, "asymmetry": 0.28}, "C11": {"Vzz_1e21_V_per_m2": 2.52, "asymmetry": 0.21}, "C12": {"Vzz_1e21_V_per_m2": -3.44, "asymmetry": 0.43}, "Br1": {"Vzz_1e21_V_per_m2": 26.1, "asymmetry": 0.12, "Vzz_axis": "towards a neighbouring Zn", "isotope": "79Br", "quadrupole_coupling_size_MHz": 195, "highest_NQR_line_MHz": 97.7}, "Br2": {"Vzz_1e21_V_per_m2": 23.8, "asymmetry": 0.19, "Vzz_axis": "towards a neighbouring Zn", "isotope": "79Br", "quadrupole_coupling_size_MHz": 177, "highest_NQR_line_MHz": 89.2}, "Br3": {"Vzz_1e21_V_per_m2": 73.9, "asymmetry": 0.12, "Vzz_axis": "towards a neighbouring C", "isotope": "79Br", "quadrupole_coupling_size_MHz": 552, "highest_NQR_line_MHz": 277}}}, "ground_state": {"method": "r²SCAN+rVV10", "program": "dft", "energy_above_hull_meV_per_atom": 248, "magnetic_order": "none"}, "notes_on_the_results": {"notes": ["By Löwdin's projections, Br1's p orbital along the axis of Vzz holds 1.76 electrons, and the two across it 1.94 each on average; Br2's p orbital along the axis of Vzz holds 1.77 electrons, and the two across it 1.95 each on average; Br3's p orbital along the axis of Vzz holds 1.19 electrons, and the two across it 1.93 each on average. These counts move charge from anions to cations, so they compare only between sites with like neighbours, and to about 0.03 electron. In our tests such counts followed large changes of a gradient, but not always those of about 10%.", "Where the asymmetry is near 1, Vzz's sign and axis say little."]}, "run_times": {"this_property": ["r²SCAN+rVV10 single point with electric field gradients (54 atoms, 72 k-points): 25 s on 16 vCPUs (AMD EPYC).", "r²SCAN+rVV10 single point (54 atoms, 72 k-points): 45 s on 16 vCPUs (AMD EPYC).", "Together these used 19 vCPU-minutes."]}}